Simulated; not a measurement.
{"formula": "W3MoTe6Se2", "space_group": "P-6m2", "property": "spin–orbit splittings at the band edges", "method": {"name": "r²SCAN with spin–orbit coupling", "program": "dft", "known_error": "In our tests on 11 semiconductors with no atom heavier than tellurium, r²SCAN's split-off energies were typically 5% under the measured ones (in Carrier and Wei, arXiv:cond-mat/0403409), while its gaps are usually too narrow, and its spin splittings have had only one test against measurement (Sakano et al., arXiv:1205.3005)."}, "notes": ["The bands, and so the gap, were made self-consistent with spin–orbit coupling, with no atom moved.", "The remaining notes are on the crystal's structure and ground state.", "With spin–orbit coupling a gap in r²SCAN+rVV10 is usually too narrow, so it needn't be nearer the real one than the gap without."], "caution": "The crystal's structure or ground state is in some doubt; see the notes after the results.", "structure": {"cell": {"a": 3.478, "c": 27.865}, "sites": [["W", "1a", 0, 0, 0], ["W", "2h", "1/3", "2/3", 0.2572], ["Mo", "1b", 0, 0, 0.5], ["Te", "2g", 0, 0, 0.1918], ["Te", "2g", 0, 0, 0.3227], ["Te", "2h", "1/3", "2/3", 0.0654], ["Se", "2h", "1/3", "2/3", 0.4424]], "relaxed_in": "r²SCAN+rVV10", "starting_structure": "a calculated one from the Alexandria database"}, "values": {"r²SCAN_gap_without_the_coupling_eV": 0.14, "r²SCAN_gap_with_the_coupling_eV": 0.0}, "ground_state": {"method": "r²SCAN+rVV10", "program": "dft", "energy_above_hull_meV_per_atom": 59, "magnetic_order": "none"}, "notes_on_the_results": {"notes": ["With the coupling any gap is under 0.05 eV in this functional, so there are no band edges to tell of.", "The remaining notes are on the crystal's structure and ground state.", "In r²SCAN+rVV10, a gap as narrow as this crystal's is often half the real one, or less."]}, "run_times": {"this_property": ["r²SCAN single point, 2 runs (12 atoms): 10 s (49 k-points) and 28 s (242 k-points) on 4 vCPUs (AMD EPYC).", "r²SCAN single point with band energies (12 atoms, 162 k-points, bands at 62 k-points): 12 s on 16 vCPUs (AMD EPYC).", "r²SCAN single point with band energies (12 atoms, 162 k-points, bands at 4 k-points): 23 s on 4 vCPUs (AMD EPYC).", "r²SCAN+SOC single point with band energies (12 atoms, 64 k-points, with a search for the band edges over many further k-points): 41 s on 16 vCPUs (AMD EPYC).", "Together these used 18 vCPU-minutes."]}}